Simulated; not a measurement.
{"material": "P4₂/mnm MgF₂(100) on I4₁/amd Mo₂N(001)", "what": "A dielectric film's permittivity, and the inverse capacitance of its ideal interface, calculated in r²SCAN+rVV10", "check_against_measurements": "The interface capacitance from this method failed its check against measurements, so it is only an ideal, abrupt interface's and shouldn't be taken for a real device's. On six measured capacitors it did worse than guessing, being about 60 m²/F too low for two of amorphous Al₂O₃, for which sapphire stood in, and from 7 too low to 9 too high for the others. The permittivities were far better than guessing, but also missed the bars that were set beforehand: the static one through a few crystals with soft modes, and the electronic one narrowly.", "cell": {"method": "Both lattices are from r²SCAN+rVV10 in VASP, and the electrode is strained to fit the film. This is the pair's smallest fit, whose faces needn't be those that would grow. The learned potential PET-MAD, with D3's dispersion, relaxed 32 placings and chose the endings and how the two lie. r²SCAN+rVV10 in our DFT code then relaxed the stack to 0.01 eV/Å, within any symmetry that it nearly had, and with the electrode's last 3 Å held where that potential left it. The DFT runs have no spin. It wasn't searched for unstable modes, and nothing tests whether the two would react.", "film": {"bulk_lattice_lengths_A": [4.586, 4.586, 3.027], "atoms": 120, "thickness_between_outer_atoms_A": 22.6, "plane_at_the_interface_before_relaxing": "4 F"}, "electrode": {"bulk_lattice_lengths_A": [4.255, 4.255, 7.913], "atoms": 54, "thickness_between_outer_atoms_A": 10.4, "plane_at_the_interface_before_relaxing": "6 Mo and 3 N", "strain_in_the_plane": "+1.6% and +0.6%"}, "shortest_distance_across": "2.16 Å, from the electrode's Mo to the film's F"}, "definitions": "The permittivity is along the film's normal. For a film of thickness t, 1/C per area is t/(ε ε₀) plus this one interface's inverse capacitance, and a capacitor's other interface adds its own. t counts from where the film would begin if all its atoms had the density of its middle, and each Å by which that plane is moved into the film adds 11.29/ε m²/F. A negative value only means that the film acts thinner than t. The added oxide thickness is the same quantity in Å of SiO₂. The electrode's imperfect screening is included. A small part of that, the Fermi level's rise within its bands, was worked out from its levels outside the program. Here t counts from 1.40 Å above the electrode's highest atom. Our DFT code's own output counts t from the input's dielectric_boundary, midway between the two sides, and lacks that small part, so it prints another value.", "with_relaxed_ions": {"method": "r²SCAN+rVV10, on 5×3 k-points with 0.15 eV of Gaussian smearing. A charged sheet over the film draws in 3×10¹² electrons per cm², and the values come from a straight line through the potential's change in the film. The ions relax in its field, at 0 K, with the film free along its normal and in shear but clamped in its plane. Constant forces cancel those that the first relaxation left.", "program": "Our DFT code (PAW, 500 eV)", "known_error": "The permittivity was a median of 4% from measurements at room temperature, on 39 crystals, but four of the five measured above 30 came out 18 to 110% too high. The inverse capacitance failed its check, and in trials on about 40 stacks a thicker film, a tighter relaxation or an electrode's finer k-mesh moved it by up to 0.8 m²/F, but for one that then fell into another structure.", "errors_from_the_lines_bend_and_any_leak_alone": {"permittivity": 0.04, "inverse_capacitance_m2_per_F": 0.2}, "static_permittivity": 5.36, "inverse_interface_capacitance_m2_per_F": -2.4, "added_oxide_thickness_A": -0.8}, "with_frozen_ions": {"method": "r²SCAN+rVV10, on 5×3 k-points with 0.15 eV of Gaussian smearing. A charged sheet over the film draws in 3×10¹² electrons per cm², and the values come from a straight line through the potential's change in the film. The ions are frozen.", "program": "Our DFT code (PAW, 500 eV)", "known_error": "The permittivity was 5% too high on average, against 36 measured crystals. This inverse capacitance wasn't compared with measurements. A k-mesh twice as fine moved it by up to 0.3 m²/F on ten electrodes. VASP repeated it within 0.5 on five of the six stacks that had a value in both codes.", "errors_from_the_lines_bend_and_any_leak_alone": {"permittivity": 0.001, "inverse_capacitance_m2_per_F": 0.05}, "electronic_permittivity": 1.96, "inverse_interface_capacitance_m2_per_F": 0.5, "added_oxide_thickness_A": 0.2}, "bulk_crystal": {"method": "The dielectric response of the film's bulk crystal in r²SCAN+rVV10, along the film's normal, at 0 K and in a fixed cell", "program": "our DFT code", "known_error": "Against measurements, the electronic value was 5% too high on average (41 crystals). The static one was a median of 5% off (43), but up to 60% too high where a mode is soft, and over three times too high in rutile.", "pressure_at_this_lattice_GPa": 1.2, "static_permittivity": 5.29, "electronic_permittivity": 1.96}, "structure": {"about": "As relaxed above. The first 120 atoms are the film's.", "cell_in_the_plane_A": [[-6.053, 0.0], [-3.027, -9.173]], "symbols": "F Mg F F Mg F F Mg F F Mg F F Mg F F Mg F F Mg F F Mg F F Mg F F Mg F F Mg F F Mg F F Mg F F Mg F F Mg F F Mg F F Mg F F Mg F F Mg F F Mg F F Mg F F Mg F F Mg F F Mg F F Mg F F Mg F F Mg F F Mg F F Mg F F Mg F F Mg F F Mg F F Mg F F Mg F F Mg F F Mg F F Mg F F Mg F F Mg F F Mg F Mo N Mo Mo N Mo Mo N Mo Mo N Mo Mo N Mo Mo N Mo Mo N Mo Mo N Mo Mo N Mo Mo N Mo Mo N Mo Mo N Mo Mo N Mo Mo N Mo Mo N Mo Mo N Mo Mo N Mo Mo N Mo", "positions_A": "-6.12 -2.90 40.70; -4.60 -2.27 39.74; -6.12 -1.19 38.91; -4.60 -3.54 38.27; -6.12 -4.50 37.42; -4.60 -0.86 36.54; -6.12 -3.15 35.98; -4.60 -2.22 35.10; -6.12 -1.29 34.21; -4.60 -3.58 33.68; -6.12 -4.51 32.79; -4.60 -0.84 31.90; -6.12 -3.13 31.38; -4.60 -2.21 30.48; -6.12 -1.29 29.58; -4.60 -3.58 29.07; -6.12 -4.50 28.17; -4.60 -0.85 27.26; -6.12 -3.14 26.75; -4.60 -2.23 25.84; -6.12 -1.28 24.97; -4.60 -3.62 24.42; -6.12 -4.55 23.50; -4.60 -0.81 22.74; -6.12 -3.11 22.16; -4.60 -2.12 21.32; -6.12 -1.19 20.46; -4.58 -3.50 19.95; -6.11 -4.36 19.09; -4.64 -1.36 18.28; -3.09 -2.90 40.70; -1.58 -2.27 39.74; -3.09 -1.19 38.91; -1.58 -3.54 38.27; -3.09 -4.50 37.42; -1.58 -0.86 36.54; -3.09 -3.15 35.98; -1.58 -2.22 35.10; -3.09 -1.29 34.21; -1.58 -3.58 33.68; -3.09 -4.51 32.79; -1.58 -0.84 31.90; -3.09 -3.13 31.38; -1.58 -2.21 30.48; -3.09 -1.29 29.58; -1.58 -3.58 29.07; -3.09 -4.50 28.17; -1.58 -0.85 27.26; -3.09 -3.14 26.74; -1.58 -2.23 25.84; -3.09 -1.28 24.97; -1.57 -3.62 24.42; -3.09 -4.55 23.50; -1.58 -0.81 22.74; -3.09 -3.10 22.18; -1.58 -2.13 21.32; -3.08 -1.21 20.44; -1.60 -3.49 19.93; -3.09 -4.43 19.07; -1.53 -1.36 18.23; -6.12 -7.49 40.70; -4.60 -6.86 39.74; -6.12 -5.77 38.91; -4.60 -8.13 38.27; -6.12 -9.09 37.42; -4.60 -5.44 36.54; -6.12 -7.73 35.99; -4.60 -6.80 35.10; -6.12 -5.87 34.21; -4.60 -8.17 33.68; -3.09 0.08 32.79; -4.60 -5.43 31.89; -6.12 -7.72 31.37; -4.60 -6.80 30.47; -6.12 -5.88 29.58; -4.60 -8.18 29.06; -3.09 0.07 28.16; -4.60 -5.41 27.28; -6.12 -7.71 26.75; -4.60 -6.78 25.87; -6.12 -5.88 24.95; -4.60 -8.12 24.44; -3.09 0.12 23.58; -4.60 -5.48 22.58; -6.12 -7.78 22.05; -4.61 -6.90 21.12; -6.11 -5.89 20.29; -4.63 -8.22 19.57; -3.08 -0.18 18.74; -4.63 -5.04 18.07; -3.09 -7.49 40.70; -7.63 -6.86 39.74; -3.09 -5.77 38.91; -7.63 -8.13 38.27; -3.09 -9.09 37.42; -7.63 -5.44 36.54; -3.09 -7.73 35.99; -7.63 -6.80 35.10; -3.09 -5.87 34.21; -7.63 -8.17 33.68; -0.06 0.08 32.79; -7.63 -5.43 31.89; -3.09 -7.72 31.37; -7.63 -6.80 30.47; -3.09 -5.88 29.58; -7.63 -8.18 29.06; -0.06 0.07 28.16; -7.63 -5.42 27.28; -3.09 -7.71 26.76; -7.63 -6.78 25.87; -3.09 -5.88 24.95; -7.63 -8.12 24.44; -0.06 0.12 23.58; -7.63 -5.48 22.57; -3.09 -7.79 22.03; -7.62 -6.90 21.11; -3.09 -5.93 20.28; -7.60 -8.22 19.57; -6.12 -0.10 18.76; -7.60 -5.10 18.13; -3.04 -6.39 6.27; -1.67 -4.73 6.00; -6.19 -6.29 6.34; -7.67 -7.85 8.02; -3.18 -6.31 8.25; -4.70 -7.82 8.15; -6.19 -6.31 10.08; -7.71 -7.84 10.12; -3.16 -6.34 10.35; -1.67 -4.80 11.92; -6.17 -6.30 12.16; -4.63 -4.77 12.20; -3.15 -6.30 14.04; -1.62 -4.76 13.95; -6.13 -6.25 14.27; -7.73 -7.82 15.92; -3.10 -6.25 16.13; -4.57 -7.81 16.03; -3.04 -0.28 6.27; -4.70 -7.79 6.00; -0.14 -0.17 6.34; -1.62 -1.73 8.02; -3.18 -0.20 8.25; -4.70 -1.70 8.15; -0.13 -0.20 10.13; -1.66 -1.72 10.11; -3.17 -0.23 10.34; -4.68 -7.85 11.94; -0.12 -0.19 12.22; -7.69 -7.83 12.19; -3.13 -0.20 14.20; -4.67 -7.85 14.02; -0.05 -0.16 14.34; -1.58 -1.68 15.99; -3.10 -0.08 16.37; -4.58 -1.62 16.09; -6.06 -3.34 6.27; -4.70 -1.67 6.00; -3.16 -3.23 6.34; -4.64 -4.79 8.02; -6.20 -3.26 8.25; -1.67 -4.76 8.15; -3.17 -3.23 10.12; -4.68 -4.78 10.12; -6.17 -3.26 10.34; -4.69 -1.74 11.97; -3.14 -3.23 12.21; -1.63 -1.69 12.18; -6.18 -3.27 14.18; -4.65 -1.73 14.05; -3.10 -3.21 14.33; -4.63 -4.77 15.90; -6.11 -3.21 16.30; -7.64 -4.76 15.99"}, "run_times": ["structure search with the learned potential PET-MAD and D3 (174 atoms): 351 s on 16 vCPUs (AMD EPYC).", "r²SCAN+rVV10 relaxation of the stack in our DFT code (174 atoms): 469 s on 32 vCPUs (AMD EPYC).", "r²SCAN+rVV10 gating of the stack with frozen ions in our DFT code (174 atoms): 687 s on 32 vCPUs (AMD EPYC).", "r²SCAN+rVV10 gating of the stack with relaxed ions in our DFT code (174 atoms): 2,522 s on 60 vCPUs (Intel Xeon).", "r²SCAN+rVV10 dielectric response of the bulk crystal in our DFT code (6 atoms): 23 s on 16 vCPUs (AMD EPYC)."]}